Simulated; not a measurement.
{"formula": "MgIn2N2", "space_group": "R-3m", "property": "surface energy and band edges", "of": {"face": "(1 0 -1 1)", "termination": "In, with N at 0.81 Å beneath it as cut"}, "method": {"name": "r²SCAN on a slab, with HSE06 for the band edges that are marked so", "program": "dft", "known_error": "In our tests on ten faces, ionisation energies were on average 0.4 eV off in HSE06 and 0.8 in r²SCAN, and up to 1.1 and 1.7 too low (MgO), and seven faces' affinities 0.3 and 0.4 eV off on average, and up to 0.9 and 1.2; the surface energy is untested."}, "notes": ["The band edges given are the crystal's own.", "The surface stress is rough: in our test on one face of a metal, it went from 0.8 to 1.9 N/m with the mesh and the thickness.", "The cut isn't flat, but goes round some atoms.", "The cut breaks 7.8 In–N (2.22 Å), 7.8 Mg–N (2.31 Å) and 3.9 In–In (2.81 Å) bonds per nm², besides 15.6 Mg–In (3.10 Å) contacts, for the two new faces together.", "The slab is bare and stoichiometric. A learned potential (PET-OMat) chose its cut and starting positions, from which r²SCAN relaxed it, with its middle held. A reconstruction may have been missed."], "caution": "Some of these results are doubtful; see the notes after them.", "values": {"surface_energy_J_per_m2": 1.47, "ionisation_energy_eV": 4.44, "electron_affinity_eV": 3.86, "ionisation_energy_hse06_eV": 4.45, "electron_affinity_hse06_eV": 3.41, "work_function_eV": 4.44, "gap_at_face_eV": 0.0, "tensile_surface_stress_averaged_over_directions_N_per_m": 1.1, "outer_atoms_move_out_from_slab_middle_A": {"In": 0.38}}, "structure": {"cell": {"a": 3.305, "c": 23.084}, "sites": [["Mg", "3a", 0, 0, 0], ["In", "6c", 0, 0, 0.4391], ["N", "6c", 0, 0, 0.2769]], "relaxed_in": "r²SCAN", "starting_structure": "a calculated one from the Alexandria database", "slab": {"atoms": 35, "thickness_A": 19.9, "surface_cell": {"a": 3.31, "b": 7.93, "gamma": 102.0}}}, "ground_state": {"method": "r²SCAN", "program": "dft", "energy_above_hull_meV_per_atom": 12, "magnetic_order": "none"}, "notes_on_the_results": {"notes": ["The face has states of its own at the Fermi level. Moments or a larger reconstruction could open a gap and lower the energy.", "HSE06 was run on a mesh that is coarse for a slab with no gap, so its band edges are less sure.", "HSE06 changes the step in potential across the face by 0.4 eV, far more than usual, so its band edges are less sure.", "The remaining notes are on the crystal's structure and ground state.", "At its size, the gap in r²SCAN is typically 20 to 40% too narrow, by our tests, and can be under half the real one."]}, "run_times": {"this_property": ["The learned potential PET-OMat, first guess at the structure, which DFT may not use (5 atoms): 10 s on 4 vCPUs (AMD EPYC).", "The learned potential PET-OMat, screening and relaxations of candidate slabs, 3 runs (at most 128 atoms): from 22 s (1 face) to 2.7 min (13 faces) on 16 vCPUs (AMD EPYC), summing to 4.0 min.", "r²SCAN relaxation in a fixed cell (30 atoms, 10 k-points, cell with vacuum, 5 steps): 11 s on 16 vCPUs (Intel Xeon).", "r²SCAN single point (30 atoms, 36 k-points, cell with vacuum): 13 s on 16 vCPUs (AMD EPYC).", "r²SCAN single point (5 atoms, 504 k-points): 13 s on 4 vCPUs (Intel Xeon 6975P-C).", "r²SCAN relaxation in a fixed cell, 5 runs (cell with vacuum): from 8 s (15 atoms, 121 k-points, 2 steps) to 58 s (35 atoms, 55 k-points, 4 steps) on 16 vCPUs (AMD EPYC), summing to 2.2 min.", "r²SCAN relaxation in a fixed cell, 2 runs (10 atoms, cell with vacuum, 4 steps): 7 s (25 k-points) and 8 s (121 k-points) on 4 vCPUs (Intel Xeon 6975P-C).", "r²SCAN single point, 5 runs (cell with vacuum): from 10 s (25 atoms, 21 k-points) to 78 s (35 atoms, 119 k-points) on 16 vCPUs (AMD EPYC), summing to 2.8 min.", "r²SCAN single point, 5 runs: from 8 s (10 atoms, 49 k-points, cell with vacuum) to 62 s (5 atoms, 2,737 k-points) on 4 vCPUs, summing to 2.7 min.", "r²SCAN single point with band energies (40 atoms, 36 k-points, bands at 28 k-points, cell with vacuum): 38 s on 16 vCPUs (AMD EPYC).", "r²SCAN single point with band energies, 2 runs (5 atoms, bands at 1 k-point): 5 s (100 k-points) and 6 s (256 k-points) on 4 vCPUs (AMD EPYC).", "HSE06 single point with band energies (5 atoms, 256 k-points, bands at 3 k-points): 14 s on 16 vCPUs (AMD EPYC).", "HSE06 single point, 3 runs (cell with vacuum): from 17 s (10 atoms, 49 k-points) to 82 s (25 atoms, 21 k-points) on 16 vCPUs (AMD EPYC), summing to 2.2 min.", "Together these used 3.6 vCPU-hours.", "These runs were for 3 cuts of its faces together."]}}